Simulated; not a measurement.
{"formula": "Cu4ZrSe4", "space_group": "I-42m", "property": "electronic permittivity and Born charges", "method": {"name": "HSE06 perturbation theory, with the ions held, on the structure from r²SCAN", "program": "dft", "known_error": "In our tests of HSE06 on 19 crystals without moments, the electronic permittivity was typically 2% from the measured one, and at worst 35% too low."}, "notes": ["The indices and the reflectance, at normal incidence, hold well below the gap and above the vibrations, and the polarisability is by Clausius and Mossotti's relation. A single permittivity is a mean over directions, and the single index and the reflectance follow from the mean electronic permittivity. The principal indices are listed lowest first, and the birefringence is their spread.", "Tensors have x along a and y in the plane of a and b, and a Born tensor is that of the atom at its site's listed position, with a row for each direction of the field. An element's sites are numbered in the structure's order.", "The structure's stability wasn't tested in HSE06.", "The remaining notes are on the crystal's structure and ground state.", "r²SCAN puts Cu's and Ag's filled d levels too high, so such a compound's gap is typically 0.6 to 1.1 eV too narrow, and can close."], "values": {"electronic_permittivity": 7.37, "refractive_index": 2.71, "principal_refractive_indices": [2.712, 2.712, 2.718], "birefringence": 0.006, "reflectance_below_the_gap": 0.213, "electronic_polarisability_Å3_per_formula_unit": 30.4, "electronic_permittivity_tensor": [[7.35, 0, 0], [0, 7.35, 0], [0, 0, 7.39]], "born_charges_e": [{"site": "Cu1", "mean": 0.56, "tensor": [[0.69, 0, 0], [0, 0.34, 0], [0, 0, 0.64]]}, {"site": "Cu2", "mean": 0.89, "tensor": [[0.96, 0.15, 0], [0.15, 0.96, 0], [0, 0, 0.76]]}, {"site": "Zr", "mean": 2.52, "tensor": [[2.53, 0, 0], [0, 2.53, 0], [0, 0, 2.52]]}, {"site": "Se", "mean": -1.36, "tensor": [[-1.37, -0.52, -0.55], [-0.52, -1.37, -0.55], [-0.48, -0.48, -1.33]]}]}, "structure": {"cell": {"a": 5.722, "c": 11.45}, "sites": [["Cu", "4c", 0, 0.5, 0], ["Cu", "4e", 0, 0, 0.2463], ["Zr", "2a", 0, 0, 0], ["Se", "8i", 0.2439, 0.2439, 0.3722]], "relaxed_in": "r²SCAN", "starting_structure": "a calculated one from the Alexandria database"}, "ground_state": {"method": "r²SCAN", "program": "dft", "energy_above_hull_meV_per_atom": 53, "magnetic_order": "none"}, "run_times": {"this_property": ["HSE06 single point (9 atoms, 3×3×3 k-mesh): 10 s on 16 vCPUs (AMD EPYC).", "HSE06 DFPT permittivity and Born charges with their ground state (9 atoms, 3×3×3 k-mesh, further k-points of its own for the field's response): 2.2 min on 16 vCPUs (Intel Xeon).", "Together these used 38 vCPU-minutes."]}}